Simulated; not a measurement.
{"formula": "Mg2MnPd9", "space_group": "P4/mmm", "property": "Bader charges", "method": {"name": "r²SCAN, with Bader's analysis of the density", "program": "our DFT code", "known_error": "In our tests on over 100 crystals, our DFT code's and VASP's mean charges of an element differed by 0.01 e in the median, and by about 0.3 e at most, in perchlorates, where our DFT code's match a calculation with all the electrons."}, "notes": ["Sites are numbered by element in the order of the structure's list, and are given only where an element's atoms differ by 0.05 e or more.", "A Bader charge is not an oxidation state: in a salt it's usually smaller, and in an alloy it also counts how the atoms share the space.", "Our own script averages the atoms' charges, and gives any maximum of the density on a bond between two like atoms of a non-metal or metalloid to those atoms.", "Electrons between the atoms, as in an electride, count as an atom's unless the density has a maximum there.", "The remaining notes are on the crystal's structure and ground state.", "r²SCAN can give a metal moments that are too large, or that the real one lacks, and can choose the wrong order."], "values": {"mean_charges_e": {"Mg": 1.62, "Mn": 0.98, "Pd": -0.47}, "charges_of_unlike_sites_e": {"Pd1": -0.31, "Pd2": -0.54, "Pd3": -0.55, "Pd4": -0.43}, "mean_basin_volumes_Å3": {"Mg": 5.3, "Mn": 10.8, "Pd": 17.7}}, "structure": {"cell": {"a": 3.919, "c": 11.772}, "sites": [["Mg", "2g", 0, 0, 0.3328], ["Mn", "1a", 0, 0, 0], ["Pd", "1c", 0.5, 0.5, 0], ["Pd", "2e", 0, 0.5, 0.5], ["Pd", "2h", 0.5, 0.5, 0.3319], ["Pd", "4i", 0, 0.5, 0.1641]], "relaxed_in": "r²SCAN", "starting_structure": "a calculated one from the Alexandria database"}, "ground_state": {"method": "r²SCAN", "program": "our DFT code", "energy_above_hull_meV_per_atom": 7, "magnetic_order": "antiferromagnetic"}, "run_times": {"this_property": ["Our DFT code, r²SCAN single point with Bader charges (24 atoms, 324 k-points, spin-polarised): 50 s on 16 vCPUs (AMD EPYC)."]}}